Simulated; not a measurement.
{"formula": "ScPt5Al2", "space_group": "I4/mmm", "property": "plasma frequency and Fermi velocity", "method": {"name": "r²SCAN", "program": "The DFT code and BoltzTraP2 26.3.1", "known_error": "In our tests on 28 metals, its plasma frequencies missed the measured ones by 13% in the median and were mostly too high, most of all in the magnets Fe and FeSn, at 1.7 and 2.6 times the measured."}, "notes": ["BoltzTraP2 interpolated the bands from 161 irreducible k-points. The sums over the Fermi surface are at 300 K, without spin–orbit coupling. The plasma frequency is Drude's, unscreened. All electrons are taken to have one mean free path λ, which isn't calculated. Correlations that make electrons heavier are left out."], "structure": {"cell": {"a": 4.025, "c": 14.864}, "sites": [["Sc", "2a", 0, 0, 0], ["Pt", "2b", 0, 0, 0.5], ["Pt", "8g", 0, 0.5, 0.1393], ["Al", "4e", 0, 0, 0.2522]], "relaxed_in": "r²SCAN", "starting_structure": "a calculated one, made by putting other elements into a structure from the Materials Project or the Crystallography Open Database and relaxing it with the learned potential PET-OMat"}, "values": {"plasma_frequency_eV": 4.23, "rms_fermi_velocity_1e5_m_per_s": 7.69, "resistivity_times_mean_free_path_1e-16_ohm_m2": 21.9, "lowest_plasma_frequency_eV": 3.93, "highest_plasma_frequency_eV": 4.77, "resistivity_times_mean_free_path_along_best_axis_1e-16_ohm_m2": 17.4, "resistivity_times_mean_free_path_along_worst_axis_1e-16_ohm_m2": 25.1}, "ground_state": {"method": "r²SCAN", "program": "dft", "energy_above_hull_meV_per_atom": 0, "magnetic_order": "none"}, "notes_on_the_results": {"notes": ["The plasma frequency is 3.93 eV in the ab plane and 4.77 along c, with a root mean square of 4.23. On their own k-mesh, these sums have 0.17 states per eV and atom at the Fermi level.", "The resistivity times λ is 25.1 × 10⁻¹⁶ Ω m² in the ab plane and 17.4 along c, with a harmonic mean of 21.9."]}, "run_times": {"this_property": ["r²SCAN single point with band energies, 2 runs (8 atoms, 400 k-points): 13 s (bands at 65 k-points) and 21 s (bands at 161 k-points) on 4 vCPUs (AMD EPYC).", "r²SCAN single point with band energies (8 atoms, 400 k-points, bands at 320 k-points): 11 s on 16 vCPUs (AMD EPYC).", "BoltzTraP2, band interpolation and Boltzmann transport, 2 runs (8 atoms, 5 bands): 7 s (65 irreducible k-points) and 10 s (161 irreducible k-points) on 4 vCPUs (AMD EPYC).", "Together these used 6.3 vCPU-minutes."]}}